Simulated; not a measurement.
{"formula": "Mn6CoIr", "space_group": "Cmmm", "property": "magnetic ground state among collinear orders", "method": {"name": "r²SCAN", "program": "dft", "known_error": "On metals of V to Ni other than oxides and halides in our tests, it told rightly whether a magnet has a net moment or is an antiferromagnet in 82 of 96, made strong magnets' net moments 14% too large on average, and gave moments to 13 of 22 that have no magnetic order. Its competing phases and elements may have used any of our builds. Put on one zero, their energies agreed within 0.13 meV per atom in nine of ten, but about one magnetic run in fifty ended in another state."}, "notes": ["The moments are spins alone, and a site's is that within a sphere whose radius is about 0.4 of its atom's shortest bond.", "A label such as Mn1 counts that element's sites, in the structure's order.", "The values with spin–orbit coupling rest on a further run, with no atom moved and the spins started along c. All the others leave it out.", "Moments that are too large can reverse the polarisation's sign, as they do in iron.", "r²SCAN puts the magnetic metals Cr, Fe and Co too low in energy beside many of their compounds, so one that has been made can seem unstable, most of all where that element is among its competing phases.", "In our tests r²SCAN made most magnetic metals' net moments too large, a few by over half. A weak moment can be several times too large, and even a large one may not be real.", "r²SCAN's large moments on Mn made several metals' volumes over 5% too large in our tests."], "caution": "Some of these results are doubtful; see the notes after them.", "structure": {"cell": {"a": 6.812, "b": 7.995, "c": 3.993}, "sites": [["Mn", "4e", 0.25, 0.25, 0], ["Mn", "4h", 0.2342, 0, 0.5], ["Mn", "4j", 0, 0.2605, 0.5], ["Co", "2a", 0, 0, 0], ["Ir", "2b", 0.5, 0, 0]], "relaxed_in": "r²SCAN", "starting_structure": "a calculated one from the Alexandria database"}, "values": {"magnetic_order": "ferrimagnetic", "kind_of_order_is_decided_in_this_method": true, "net_moment_μB_per_formula_unit": 8.5, "magnetisation_T": 0.91, "site_moments_μB": {"Mn1": 3.56, "Mn2": 3.53, "Mn3": -3.77, "Co": 1.67, "Ir": 0.27}, "spin_polarisation_at_fermi_level_percent": -33, "with_spin_orbit": {"sizes_of_spin_moments_μB": {"Mn": {"from": 3.52, "to": 3.77}, "Co": 1.67, "Ir": 0.26}, "net_spin_moment_μB_per_formula_unit": 8.44}, "without_it_on_the_same_k_points": {"sizes_of_spin_moments_μB": {"Mn": {"from": 3.53, "to": 3.78}, "Co": 1.67, "Ir": 0.27}, "net_spin_moment_μB_per_formula_unit": 8.45}, "list_of_orders": [{"order": "the ground state's order (spins opposed in all of the Mn–Mn pairs at 2.60 Å, none of the Co–Mn pairs at 2.63 Å, half at 2.71 Å and none of the Mn–Mn pairs at 3.99 Å)", "energy_meV_per_magnetic_atom": -291}, {"order": "spins opposed in none of the Mn–Mn pairs at 2.60 Å, all of the Co–Mn pairs at 2.63 Å, none at 2.71 Å and none of the Mn–Mn pairs at 3.99 Å (1.2 μB on Co)", "energy_meV_per_magnetic_atom": -244}, {"order": "spins opposed in all of the Mn–Mn pairs at 2.60 Å, none of the Co–Mn pairs at 2.63 Å, half at 2.71 Å and all of the Mn–Mn pairs at 3.99 Å", "energy_meV_per_magnetic_atom": -237}, {"order": "parallel spins (2.1 μB on Co)", "energy_meV_per_magnetic_atom": 0}, {"order": "Co opposed to Mn (spins opposed in none of the Mn–Mn pairs at 2.60 Å, all of the Co–Mn pairs at 2.63 Å, all at 2.71 Å and none of the Mn–Mn pairs at 3.99 Å)", "energy_meV_per_magnetic_atom": 69}]}, "ground_state": {"method": "r²SCAN", "program": "dft", "energy_above_hull_meV_per_atom": 45}, "notes_on_the_results": {"notes": ["By their coarse meshes of k-points, the list's energies can be several meV off.", "The polarisation is averaged over about 0.1 eV, and is negative since it favours the minority spin.", "The crystal's relaxation began in space group P4/mmm with 8 atoms in the primitive cell, and didn't keep that symmetry.", "Spins are parallel out to 2.56 Å, and opposed in all of the Mn1–Mn3 pairs at 2.63 Å and in none of the Co–Mn1 pairs at 2.63 Å.", "This is the lowest state found from 41 collinear starts. The list's distances and energies, per Mn or Co atom, are from rougher runs with fewer k-points, on one structure from earlier in the search, far from the final one. With the two compared states relaxed and with the full k-points, this state lies 250 meV per Mn or Co atom below parallel spins. The list leaves out further states, from −234 up.", "By our own fit to the orders' energies, the couplings compete. So a non-collinear order, which this search leaves out, may be lower."]}}